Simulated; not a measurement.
{"formula": "LaCuIn4", "space_group": "Cmcm", "property": "electric field gradients and quadrupole couplings", "method": {"name": "r²SCAN", "program": "dft", "known_error": "In our tests on 74 crystals, 83 quadrupole couplings of various elements lay typically 10% from the measured ones, and within 25% four times in five, though small ones can be far off."}, "notes": ["The gradients are for atoms at rest. Vzz is the tensor's principal value of largest size. A coupling is the size of eQVzz/h, for the isotope's tabulated quadrupole moment Q (Stone, IAEA, INDC(NDS)-0833, 2021). A site's number counts its element's sites in the structure's order.", "Spin–orbit coupling is left out, which can move the gradients at and beside In. In our tests it moved some heavy elements' by next to nothing, and Bi's in Bi₂Se₃ by over half."], "caution": "Some of these results are doubtful; see the notes after them.", "values": {"sites": {"La": {"Vzz_1e21_V_per_m2": 4.11, "asymmetry": 0.79, "isotope": "139La", "quadrupole_coupling_size_MHz": 20.5, "highest_NQR_line_MHz": 4.09}, "Cu": {"Vzz_1e21_V_per_m2": -0.57, "asymmetry": 0.79, "Vzz_axis": "along b (towards a neighbouring In)", "isotope": "63Cu", "quadrupole_coupling_size_MHz": 3.01, "highest_NQR_line_MHz": 1.65}, "In1": {"Vzz_1e21_V_per_m2": 8.32, "asymmetry": 0.5, "isotope": "115In", "quadrupole_coupling_size_MHz": 155, "highest_NQR_line_MHz": 25.3}, "In2": {"Vzz_1e21_V_per_m2": -10.1, "asymmetry": 0.91, "isotope": "115In", "quadrupole_coupling_size_MHz": 188, "highest_NQR_line_MHz": 29.1}, "In3": {"Vzz_1e21_V_per_m2": -8.06, "asymmetry": 0.79, "isotope": "115In", "quadrupole_coupling_size_MHz": 150, "highest_NQR_line_MHz": 23.8}}}, "structure": {"cell": {"a": 4.5, "b": 17.284, "c": 7.329}, "sites": [["La", "4c", 0, 0.3868, 0.25], ["Cu", "4c", 0, 0.7282, 0.25], ["In", "4a", 0, 0, 0], ["In", "4c", 0, 0.5768, 0.25], ["In", "8f", 0, 0.1869, 0.0485]], "relaxed_in": "r²SCAN", "starting_structure": "a calculated one from the Alexandria database"}, "ground_state": {"method": "r²SCAN", "program": "dft", "energy_above_hull_meV_per_atom": 1, "magnetic_order": "none"}, "notes_on_the_results": {"notes": ["At Cu, a coarser mesh of k-points changes the gradient by 7%.", "By Löwdin's projections, Cu's d orbitals hold 9.73 electrons, and dxy + dx²−y² − (dxz + dyz)/2 − dz² is +0.01, with z along the axis of Vzz. These counts move charge from anions to cations, so they compare only between sites with like neighbours, and to about 0.03 electron. A positive imbalance makes Vzz more positive, but uneven p orbitals, which aren't counted, often outweigh it.", "At La, In1, In2 and In3, a coarser mesh of k-points may change the gradient by up to a quarter, or by 0.04 × 10²¹ V/m² where it is small.", "Where the asymmetry is near 1, Vzz's sign and axis say little."]}, "run_times": {"this_property": ["r²SCAN single point with electric field gradients, 2 runs (12 atoms): 15 s (360 k-points) and 28 s (756 k-points) on 16 vCPUs.", "r²SCAN single point (12 atoms, 360 k-points): 16 s on 16 vCPUs (AMD EPYC).", "Together these used 16 vCPU-minutes."]}}